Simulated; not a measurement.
{"formula": "Cu2O(SO4)", "space_group": "Pnnm", "property": "Bader charges", "method": {"name": "r²SCAN+U (U = 3 eV on Cu), with Bader's analysis of the density", "program": "our DFT code", "known_error": "In our tests on over 100 crystals, our DFT code's and VASP's mean charges of an element differed by 0.01 e in the median, and by about 0.3 e at most, in perchlorates, where our DFT code's match a calculation with all the electrons."}, "notes": ["Sites are numbered by element in the order of the structure's list, and are given only where an element's atoms differ by 0.05 e or more.", "A Bader charge is not an oxidation state: in a salt it's usually smaller, and in an alloy it also counts how the atoms share the space.", "Our own script averages the atoms' charges, and gives any maximum of the density on a bond between two like atoms of a non-metal or metalloid to those atoms.", "The remaining notes are on the crystal's structure and ground state.", "In our tests on ten oxides and oxychlorides of divalent Cu, the gap in r²SCAN with a U missed measured ones by 0.4 eV on average, and was from 1.0 too narrow to 0.4 too wide.", "r²SCAN+U can choose the wrong magnetic order, or give one to a crystal that really has none."], "caution": "The crystal's structure or ground state is in some doubt; see the notes after the results.", "structure": {"cell": {"a": 8.074, "b": 8.635, "c": 5.907}, "sites": [["Cu", "4e", 0, 0, 0.2333], ["Cu", "4g", 0.3434, 0.1226, 0], ["S", "4g", 0.2823, 0.7452, 0], ["O", "4g", 0.1226, 0.0893, 0], ["O", "4g", 0.3762, 0.5938, 0], ["O", "4g", 0.4088, 0.8734, 0], ["O", "8h", 0.1806, 0.7551, 0.2042]], "relaxed_in": "r²SCAN+U (U = 3 eV on Cu)", "starting_structure": "a calculated one from the Alexandria database"}, "values": {"mean_charges_e": {"Cu": 1.26, "S": 4.07, "O": -1.32}, "charges_of_unlike_sites_e": {"O1": -1.06, "O2": -1.37, "O3": -1.38, "O4": -1.39}, "mean_basin_volumes_Å3": {"Cu": 10.6, "S": 3.5, "O": 14.2}}, "ground_state": {"method": "r²SCAN+U", "program": "our DFT code", "energy_above_hull_meV_per_atom": 64, "magnetic_order": "antiferromagnetic"}, "notes_on_the_results": {"notes": ["The basins leave out 7% of the cell, where the density is under 0.001 electrons per bohr³.", "The remaining notes are on the crystal's structure and ground state.", "Another structure of this formula, a measured one (COD 9009694) in space group C2/m, lies 53 meV per atom below the crystal."]}, "run_times": {"this_property": ["Our DFT code, r²SCAN+U single point with Bader charges (64 atoms, 64 k-points, spin-polarised): 8.2 min on 16 vCPUs (Intel Xeon)."]}}